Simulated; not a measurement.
{"formula": "Hf3N4", "space_group": "I-43d", "property": "a first look at the mean thermal expansion and, from orthorhombic up, each axis's", "method": {"name": "quasi-harmonic phonons in a learned potential, starting from the crystal as relaxed in r²SCAN", "program": "the learned potential PET-OMAD", "settings": {"potential": "PET-OMAD"}, "run_in": "PET-OMAD", "by_quantity": ["bulk modulus: PET-OMAD, Reuss's bound at 300 K, on a structure that the potential relaxed and DFT didn't", "Grüneisen parameter, linear thermal expansion: PET-OMAD, quasi-harmonic to first order, on a structure that the potential relaxed and DFT didn't, at 300 K", "heat capacity: PET-OMAD, quasi-harmonic to first order, at constant pressure, on a structure that the potential relaxed and DFT didn't, at 300 K", "mean linear thermal expansion: PET-OMAD, quasi-harmonic to first order, on a structure that the potential relaxed and DFT didn't"], "in_general": "The potential, not DFT, relaxes the crystal, whose phonons are calculated with it pulled and pushed. Grüneisen's relation gives the expansion, at the volume of 0 K. A potential's phonons can change erratically with strain. Which axis expands most is often wrong. The potential gives the forces and stresses. Our own scripts relax the crystal and take its compliance and force constants by finite differences, phonopy interpolates those, and the scripts sum over the modes.", "caveats": ["This first-order formula was chosen here over the full quasi-harmonic one because it matched measured expansions better, and this crystal may have been among those compared."]}, "values": {"mean_linear_thermal_expansion_at_300_K_by_a_learned_potential_in_10⁻⁶/K": 8.6, "mean_linear_thermal_expansion_from_300_to_1000_K_by_a_learned_potential_in_10⁻⁶/K": 9.9, "mean_Grüneisen_parameter_at_300_K_by_a_learned_potential": 2.06, "thermal_pressure_coefficient_at_300_K_by_a_learned_potential_in_MPa/K": 6.14, "Reuss_bulk_modulus_at_300_K_by_a_learned_potential_in_GPa": "232.0 (and 249.6 at 0 K without vibrations)", "heat_capacity_at_constant_pressure_at_300_K_by_a_learned_potential_in_J/(K·mol_of_atoms)": 19.2, "thermal_expansion_along_a_at_300_K_by_a_learned_potential_in_10⁻⁶/K": 8.6, "thermal_expansion_along_b_at_300_K_by_a_learned_potential_in_10⁻⁶/K": 8.6, "thermal_expansion_along_c_at_300_K_by_a_learned_potential_in_10⁻⁶/K": 8.6}, "structure": {"cell": {"a": 6.708}, "sites": [["Hf", "12a", 0.375, 0, 0.25], ["N", "16c", 0.0649, 0.0649, 0.0649]], "relaxed_in": "r²SCAN", "starting_structure": "a measured one from the Crystallography Open Database"}, "notes_on_the_results": {"notes": ["Thermal expansion, quasi-harmonic to first order, in the learned potential PET-OMAD, which learned PBEsol. The potential itself relaxed the crystal, to 10.47 Å³ per atom, and every value here is for that structure, which DFT didn't relax. The phonons are on a dense mesh, with the crystal pulled and pushed a little. It leaves out electrons, spins, defects, melting and other changes of phase, and any anharmonicity beyond the modes' shift with strain.", "At 300 K the mean linear coefficient is 8.6 × 10⁻⁶/K. The mean coefficient is 4.3 at 100 K, 7.1 at 200 K, 9.3 at 400 K, 9.7 at 500 K, 10.1 at 700 K, 10.4 at 1000 K and 10.5 at 1300 K, and averages 9.9 from 300 to 1000 K. The modes and the stiffness are kept as at 0 K, so a real crystal's coefficient usually rises further when hot.", "At 300 K the coefficient is the mean Grüneisen parameter, 2.06, times the heat capacity, 2.98 J/(K cm³), over three times the bulk modulus, 239.1 GPa by Reuss's bound, all at the volume that zero-point motion gives at 0 K. The first two multiply to the thermal pressure coefficient, by which the pressure rises at fixed volume: 6.14 MPa/K.", "The lowest third of the modes, at 131 cm⁻¹ on average and with 98% of their kinetic energy on Hf, have a Grüneisen parameter of 2.59, and add 4.6 × 10⁻⁶/K to the mean coefficient. For the middle third (71% on N, and so perhaps on both sides of a gap in the spectrum) those are 1.88 and 2.7, and for the highest (592 cm⁻¹, 99% on N) 1.38 and 1.3.", "Zero-point motion changes the static crystal's volume by +0.69%, and warming to 300 K by a further +0.47%. That takes the bulk modulus from the static crystal's 249.6 GPa to 232.0. The heat capacity at 300 K is 18.9 J/(K·mol of atoms) at constant volume, and 19.2 at constant pressure."]}, "run_times": {"this_calculation": ["The learned potential PET-OMAD, relaxation (14 atoms): 10 s on 4 vCPUs (AMD EPYC).", "The learned potential PET-OMAD, relaxation, and quasi-harmonic phonons in supercells (14-atom unit cell): 66 s on 4 vCPUs (Intel Xeon).", "Together these used 5.1 vCPU-minutes."]}}